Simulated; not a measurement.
{"material": "amorphous Ta₀.₉B₀.₁O₂.₄ on Si", "family": "amorphous insulators on silicon, germanium and other cubic channels", "design": {"channel": "Si", "host": "Ta", "guest": "B", "share": 0.1, "nitrogen": 0}, "what": "one cell of amorphous Ta₀.₉B₀.₁O₂.₄", "formula": "Ta27B3O72", "method": "Quenched from the melt with the learned potential PET-MAD, which also gave the vibrations, and relaxed with its cell in r²SCAN (our DFT code). The gap with vibrations is from one snapshot, so its difference from the gap at rest is noisy. A gap is at Γ. It passes over one filled level for every 20 anions, and up to as many empty ones that are spread over fewer than ten atoms. The optical permittivity is from r²SCAN in VASP.", "check_against_measurements": {"summary": "This method failed its check, against internal photoemission from one group on 12 channels and photoemission from seven groups on silicon. Between channels, a change in the insulator's conduction edge over the channel's valence edge was 0.68 eV off (root mean square), where 0.5 was allowed and predicting no change gives 0.70. A change of insulator was 0.69 eV off for electrons, against 0.64, and 0.87 for holes, against 0.92. Without silica, both were about twice as far off as predicting no change. Against internal photoemission, the conduction edges of insulators other than silica lay 0.5 eV too low on silicon, on average, and 0.5 eV too high on germanium. Barriers for holes were 0.7 eV too high on average, and Al₂O₃'s and HfO₂'s on silicon 0.9 to 2.3 eV too high. Nine of the alloy channels weren't compared, SiGe among them. The channel's gap, which the barrier for electrons subtracts, is unchecked, as are the density, the permittivity and the bonds.", "properties": {}}, "caveats": ["By our own rule, a cell is partly crystallised if its cations' strongest Bragg peak is over half a perfect crystal's. Glassy ones have 0.15 to 0.4 of it, and some lie between.", "The hybrid's gaps of these glasses can miss those of real films by about 2 eV either way. Silica's is 9.9 eV against a measured 8.9 (Afanas'ev and Stesmans, 2000)."], "quench_ps": 13.8, "partly_crystallised": false, "density_g_cm3": 6.848, "optical_permittivity_zz": 3.966, "gap_ev": {"r2scan": 3.987, "hse06": 5.061, "dielectric_dependent_pbe0": 5.849, "dielectric_dependent_pbe0_with_vibrations": 5.426}, "cations": {"B": {"anions_around": 3.0, "median_bond_angstrom": 1.377}, "Ta": {"anions_around": 5.63, "median_bond_angstrom": 1.947}}, "largest_force_left_ev_angstrom": 0.047, "structure_from_learned_potential": {"lattice_angstrom": [[11.328, 0.0, 0.0], [0.0, 11.328, 0.0], [0.0, 0.0, 11.328]], "sites_fractional": [["O", 0.1228, 0.8564, 0.4725], ["O", 0.3447, 0.4915, 0.5561], ["O", 0.6405, 0.2529, 0.2882], ["O", 0.0587, 0.5199, 0.4882], ["Ta", 0.7466, 0.0541, 0.4348], ["Ta", 0.9843, 0.1494, 0.7767], ["O", 0.853, 0.1179, 0.3211], ["Ta", 0.4471, 0.0054, 0.299], ["O", 0.7855, 0.7295, 0.7041], ["O", 0.2746, 0.1917, 0.9931], ["Ta", 0.9567, 0.0927, 0.0609], ["O", 0.3195, 0.2762, 0.4644], ["O", 0.8831, 0.3295, 0.4019], ["O", 0.9763, 0.7337, 0.8552], ["O", 0.5889, 0.6435, 0.6087], ["Ta", 0.5665, 0.3107, 0.7619], ["Ta", 0.1715, 0.8786, 0.1634], ["Ta", 0.8609, 0.3796, 0.8922], ["O", 0.7172, 0.2031, 0.4974], ["Ta", 0.2687, 0.2228, 0.6188], ["O", 0.6141, 0.7439, 0.1531], ["O", 0.4809, 0.4814, 0.7377], ["O", 0.3733, 0.6826, 0.7998], ["B", 0.3409, 0.9873, 0.5526], ["O", 0.1136, 0.3332, 0.3599], ["O", 0.373, 0.8931, 0.6216], ["O", 0.7777, 0.3966, 0.0387], ["O", 0.7207, 0.3102, 0.8193], ["O", 0.5889, 0.1429, 0.7386], ["O", 0.8384, 0.0522, 0.7914], ["O", 0.5742, 0.8794, 0.7645], ["O", 0.7258, 0.4451, 0.2661], ["O", 0.9143, 0.2134, 0.9495], ["Ta", 0.7471, 0.6716, 0.5391], ["O", 0.1218, 0.5209, 0.1387], ["O", 0.2394, 0.053, 0.5816], ["O", 0.7423, 0.5126, 0.4952], ["O", 0.1818, 0.7248, 0.0867], ["O", 0.1638, 0.1595, 0.7685], ["O", 0.1628, 0.3469, 0.61], ["O", 0.9483, 0.3058, 0.7574], ["Ta", 0.6559, 0.3459, 0.1476], ["Ta", 0.2011, 0.4355, 0.4633], ["B", 0.6937, 0.0927, 0.029], ["O", 0.2855, 0.944, 0.262], ["O", 0.4597, 0.8175, 0.9554], ["O", 0.0293, 0.9146, 0.6847], ["Ta", 0.5909, 0.8615, 0.034], ["O", 0.6518, 0.1973, 0.0621], ["Ta", 0.8034, 0.6888, 0.8671], ["Ta", 0.0999, 0.785, 0.7549], ["O", 0.6128, 0.3745, 0.6165], ["O", 0.2297, 0.6057, 0.4013], ["O", 0.9877, 0.1284, 0.6128], ["O", 0.3966, 0.259, 0.711], ["O", 0.4964, 0.396, 0.1687], ["O", 0.616, 0.0115, 0.3486], ["O", 0.0162, 0.4529, 0.9364], ["Ta", 0.4256, 0.3264, 0.3079], ["Ta", 0.7204, 0.3572, 0.4155], ["O", 0.174, 0.6393, 0.8672], ["O", 0.6331, 0.6256, 0.9076], ["O", 0.1318, 0.693, 0.6242], ["B", 0.2929, 0.6319, 0.8786], ["O", 0.5, 0.5885, 0.4035], ["O", 0.9116, 0.7025, 0.4847], ["O", 0.8889, 0.9514, 0.4675], ["O", 0.3878, 0.6629, 0.2078], ["Ta", 0.2338, 0.6113, 0.2294], ["O", 0.079, 0.097, 0.3971], ["O", 0.0279, 0.9613, 0.1512], ["O", 0.7041, 0.9845, 0.592], ["O", 0.8227, 0.526, 0.8232], ["O", 0.2346, 0.9526, 0.0339], ["O", 0.408, 0.1682, 0.2626], ["O", 0.531, 0.3792, 0.4266], ["Ta", 0.0362, 0.9888, 0.5218], ["O", 0.1159, 0.7348, 0.2861], ["O", 0.6786, 0.7419, 0.407], ["Ta", 0.536, 0.7116, 0.3022], ["O", 0.7388, 0.819, 0.9511], ["Ta", 0.4075, 0.862, 0.7845], ["O", 0.4598, 0.838, 0.357], ["O", 0.0528, 0.0483, 0.9242], ["O", 0.2282, 0.8657, 0.817], ["O", 0.4077, 0.0308, 0.4648], ["O", 0.8994, 0.6388, 0.0275], ["Ta", 0.2381, 0.0706, 0.9081], ["Ta", 0.5065, 0.5071, 0.5547], ["Ta", 0.497, 0.5408, 0.8885], ["Ta", 0.6813, 0.0103, 0.7506], ["O", 0.009, 0.2116, 0.1641], ["Ta", 0.0534, 0.5963, 0.0024], ["O", 0.7986, 0.0475, 0.0771], ["O", 0.517, 0.9633, 0.1474], ["O", 0.3853, 0.0191, 0.8371], ["O", 0.5345, 0.3851, 0.9256], ["O", 0.6374, 0.0198, 0.9495], ["Ta", 0.9935, 0.2221, 0.3303], ["O", 0.3015, 0.4379, 0.2949], ["Ta", 0.0759, 0.6902, 0.4595], ["O", 0.3457, 0.5641, 0.9649]]}, "structure_after_r2scan": {"lattice_angstrom": [[11.117, -0.112, -0.095], [-0.112, 11.683, 0.193], [-0.095, 0.193, 11.337]], "sites_fractional": [["O", 0.106, 0.861, 0.4698], ["O", 0.3512, 0.4786, 0.5534], ["O", 0.6705, 0.2553, 0.252], ["O", 0.059, 0.5225, 0.5019], ["Ta", 0.7461, 0.0814, 0.4379], ["Ta", 0.9866, 0.1552, 0.7812], ["O", 0.8622, 0.1271, 0.3191], ["Ta", 0.4443, 0.0047, 0.3], ["O", 0.7887, 0.7233, 0.701], ["O", 0.2929, 0.1749, 0.9944], ["Ta", 0.9601, 0.0941, 0.0607], ["O", 0.3252, 0.2667, 0.4707], ["O", 0.8894, 0.3509, 0.3329], ["O", 0.9759, 0.7381, 0.8633], ["O", 0.5973, 0.6172, 0.614], ["Ta", 0.5618, 0.3086, 0.7714], ["Ta", 0.1651, 0.8738, 0.1646], ["Ta", 0.8709, 0.3835, 0.8878], ["O", 0.7327, 0.2346, 0.4739], ["Ta", 0.2677, 0.2162, 0.6213], ["O", 0.6219, 0.7476, 0.1641], ["O", 0.4799, 0.4723, 0.7411], ["O", 0.3747, 0.6821, 0.8028], ["B", 0.3339, 0.9818, 0.556], ["O", 0.1149, 0.3327, 0.3741], ["O", 0.3643, 0.8881, 0.6259], ["O", 0.784, 0.3861, 0.0314], ["O", 0.7225, 0.3258, 0.8124], ["O", 0.5869, 0.1466, 0.7656], ["O", 0.8395, 0.0566, 0.803], ["O", 0.5772, 0.8843, 0.7591], ["O", 0.6898, 0.4645, 0.2277], ["O", 0.9238, 0.218, 0.9507], ["Ta", 0.7519, 0.6584, 0.5413], ["O", 0.115, 0.5247, 0.149], ["O", 0.2369, 0.0489, 0.589], ["O", 0.736, 0.5039, 0.4813], ["O", 0.1734, 0.7231, 0.0905], ["O", 0.1658, 0.156, 0.7734], ["O", 0.164, 0.3394, 0.6145], ["O", 0.9527, 0.3084, 0.7562], ["Ta", 0.639, 0.3436, 0.1161], ["Ta", 0.1951, 0.4381, 0.4743], ["B", 0.6885, 0.0961, 0.0248], ["O", 0.2811, 0.9404, 0.262], ["O", 0.4651, 0.8156, 0.959], ["O", 0.0281, 0.91, 0.6836], ["Ta", 0.5964, 0.8619, 0.0417], ["O", 0.6367, 0.1969, 0.0332], ["Ta", 0.8011, 0.6868, 0.8684], ["Ta", 0.099, 0.786, 0.7584], ["O", 0.5904, 0.3509, 0.616], ["O", 0.2301, 0.609, 0.4108], ["O", 0.9843, 0.1245, 0.6203], ["O", 0.39, 0.2511, 0.7233], ["O", 0.4728, 0.3721, 0.1648], ["O", 0.6132, 0.0315, 0.3557], ["O", 0.0238, 0.458, 0.9405], ["Ta", 0.4073, 0.3218, 0.3097], ["Ta", 0.7295, 0.3758, 0.3671], ["O", 0.1717, 0.6419, 0.8708], ["O", 0.6321, 0.6233, 0.9034], ["O", 0.1376, 0.7007, 0.6287], ["B", 0.2921, 0.6305, 0.8806], ["O", 0.5056, 0.583, 0.4022], ["O", 0.9151, 0.6923, 0.4838], ["O", 0.8774, 0.9661, 0.4727], ["O", 0.3855, 0.6688, 0.2125], ["Ta", 0.2308, 0.6125, 0.2381], ["O", 0.0806, 0.1056, 0.4054], ["O", 0.0227, 0.9569, 0.1503], ["O", 0.7, 0.0276, 0.5983], ["O", 0.8299, 0.5306, 0.8252], ["O", 0.2331, 0.9444, 0.0337], ["O", 0.4065, 0.1635, 0.2703], ["O", 0.5365, 0.3721, 0.4042], ["Ta", 0.0318, 0.9936, 0.5242], ["O", 0.1182, 0.7361, 0.2916], ["O", 0.6802, 0.7395, 0.4192], ["Ta", 0.5366, 0.7135, 0.3075], ["O", 0.7377, 0.813, 0.951], ["Ta", 0.4094, 0.8586, 0.7875], ["O", 0.4662, 0.838, 0.3592], ["O", 0.053, 0.0496, 0.9272], ["O", 0.2288, 0.8619, 0.8245], ["O", 0.3981, 0.0194, 0.4635], ["O", 0.8935, 0.6323, 0.0276], ["Ta", 0.2448, 0.0628, 0.9098], ["Ta", 0.5167, 0.4899, 0.547], ["Ta", 0.495, 0.537, 0.8861], ["Ta", 0.6796, 0.0193, 0.759], ["O", 0.04, 0.1995, 0.1593], ["Ta", 0.0521, 0.5989, 0.0075], ["O", 0.7948, 0.0643, 0.0833], ["O", 0.5197, 0.9598, 0.1529], ["O", 0.3892, 0.0105, 0.8359], ["O", 0.5411, 0.3906, 0.9412], ["O", 0.64, 0.0119, 0.9534], ["Ta", 0.0017, 0.2251, 0.317], ["O", 0.2929, 0.4458, 0.3051], ["Ta", 0.083, 0.6944, 0.466], ["O", 0.3438, 0.5587, 0.9648]]}, "run_times": ["r²SCAN and HSE06 on the channel's crystal in our DFT code (8 atoms): 26 s on 16 vCPUs (Intel Xeon).", "melt, quench and vibrations of the glass with PET-MAD, 6 runs (102 atoms): 1,317 to 2,329 s each on 4 vCPUs (AMD EPYC, Intel Xeon).", "r²SCAN relaxation of the glass in our DFT code, 6 runs (102 atoms): 221 to 754 s each on 16 vCPUs (AMD EPYC, Intel Xeon).", "levels of the glass in our DFT code, once with HSE06 and twice with dielectric-dependent PBE0, 6 runs (102 atoms): 272 to 365 s each on 16 vCPUs (AMD EPYC, Intel Xeon).", "melt and quench of the insulator on the channel with PET-MAD, 10 runs (213 atoms): 473 to 894 s each on 16 vCPUs (Intel Xeon).", "r²SCAN relaxation of the stack in our DFT code, 10 runs (213 atoms): 121 to 299 s each on 16 vCPUs (AMD EPYC, Intel Xeon)."]}